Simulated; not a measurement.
{"formula": "CeIr2B2", "space_group": "Fddd", "property": "optical response and colour of a metal", "method": {"name": "r²SCAN", "program": "dft", "known_error": "In our tests on 21 metals, its reflectance near 633 nm missed the measured one by 4 percentage points in the median, but by 19 to 28 in copper, TiN and AuAl₂, and in an earlier test by 38 in VN."}, "notes": ["The spectrum is that of independent particles, without local fields or spin–orbit coupling. The free electrons' damping isn't calculated, but taken as 0.1 eV. The transitions between bands are smeared by 0.1 eV, and their lifetimes, which would smooth peaks and dips, are left out.", "A reflectance is a flat surface's at normal incidence, and the colour is that of its mirror reflection in daylight. They and ε are means over polarisations. The film is free-standing and has that mean ε, and the sunlight is AM1.5G. The sphere is far smaller than the wavelength, and a value for a range is a mean over photon energy. The dip is the lowest clear local minimum from 390 to 750 nm, and its place is only rough.", "These are the figures of the magnetic order that is given, and can change much with that order. The plasma energy and colour can be far off if the moments are false. Correlation, which makes the electrons of a narrow f band heavier, is left out, so the real plasma energies are probably lower. r²SCAN misplaces the f levels of Ce, so the transitions from or to them are unreliable.", "The lowest plasmon is taken as the first energy at which ε₁ rises through zero with an ε₂ under 2, or under 5 if that zero is sharp. The strongest peak of energy loss can lie far higher. Over 8 eV ε₁ often grazes zero, so the plasmon can be many eV wide, and another zero could have counted. Its energy hasn't been tested against measurement.", "The remaining notes are on the crystal's structure and ground state.", "r²SCAN leaves the 4f electron of trivalent Ce at the Fermi level, which can make an insulator a metal. A partly filled 4f shell has several states in r²SCAN, and a calculation can end in one that is up to 0.1 eV per atom above the lowest.", "r²SCAN can give a metal moments that are too large, or that the real one lacks, and can choose the wrong order."], "caution": "The crystal's structure or ground state is in some doubt; see the notes after the results.", "structure": {"origin_choice": 2, "cell": {"a": 6.041, "b": 9.397, "c": 10.608}, "sites": [["Ce", "8a", 0.125, 0.125, 0.125], ["Ir", "16g", 0.125, 0.125, 0.4947], ["B", "16f", 0.125, 0.4466, 0.125]], "relaxed_in": "r²SCAN", "starting_structure": "a measured one from the Crystallography Open Database"}, "values": {"unscreened_plasma_energy_of_free_electrons_eV": 3.31, "least_unscreened_plasma_energy_over_polarisations_eV": 2.66, "polarisation_of_plasmon_and_onset": "along a", "lowest_plasmon_eV": 12.75, "interband_onset_eV": null, "reflectance_percent": {"450 nm": 44, "550 nm": 38, "633 nm": 38, "650 nm": 39}, "permittivity_at_633_nm": {"ε1": 7.0, "ε2": 11}, "dip_in_reflectance": {"wavelength_nm": 580, "reflectance_percent": 37}, "interband_ε2": {"0.5 eV": 48, "0.75 eV": 29, "1 eV": 20, "1.25 eV": 15, "1.5 eV": 13, "2 eV": 11, "3 eV": 18, "5 eV": 8.6}, "colour_CIELAB": {"L*": 69, "a*": 1, "b*": -6, "C*": 6}, "sunlight_absorbed_by_an_opaque_piece_percent": 52, "daylight_through_a_10_nm_film_percent": 35, "width_of_hyperbolic_range_eV": 0.0, "absorption_of_a_small_sphere_in_water_um2_per_um3": {"400 to 700 nm": 11, "700 to 1350 nm": 7.8}, "mean_interband_ε2_from_800_to_2500_nm": 23}, "ground_state": {"method": "r²SCAN", "program": "dft", "energy_above_hull_meV_per_atom": 0, "magnetic_order": "ferromagnetic", "kind_of_order_is_decided_in_this_method": false}, "notes_on_the_results": {"notes": ["The free electrons' plasma energy is 3.31 eV (4.1 along a, 3.0 along b and 2.7 along c). The plasmon is given for light polarised along a, where the crystal conducts best. That polarisation's ε₁ first rises through zero at 1.43 eV, but with an ε₂ of 13 that is too damped to count as a plasmon. The lowest zero that is sharp, or has little loss, is the plasmon at 12.75 eV.", "Up to 8 eV, the mean ε₂ of the transitions between bands has local peaks of 18 at 3.1 eV and 8.8 at 6.6 eV. For light polarised along a, the ε₂ of the transitions between bands is already over 1 at 0.3 eV, the lowest energy that is looked at, so no onset is given. A clear window, in which it stays under 1 just above the plasmon, is looked for only where the plasmon lies under 5 eV.", "At 633 nm, depending on the polarisation, it reflects 36% along a, 35% along b and 44% along c, a contrast of 9 points.", "Between 0.5 and 5 eV, a small sphere of it in water absorbs with its most prominent peak at 1.89 eV, where its cross-section for each volume is 11 μm² per μm³ and ε is 2.1 + 9.9i for the polarisation that absorbs most. By 5 eV that cross-section has risen further, to 50. The sphere's plasmon needs ε₁ near −3.5 and a small ε₂.", "From 0.62 eV to 1.42 eV, ε₁ is negative for one polarisation and positive for another, and that is the widest of several such stretches. But to count as hyperbolic it has to be larger in size than ε₂ in both, and no such range is 0.05 eV wide. Within that stretch it comes nearest at 1.12 eV, where ε is −8.7 + 15i along a, −7.5 + 21i along b and 9.4 + 19i along c.", "The remaining notes are on the crystal's structure and ground state.", "The magnetic order is undecided, since the lowest states are too close to rank with confidence."]}, "run_times": {"this_property": ["r²SCAN single point with independent-particle optics (10 atoms, 576 k-points, 91 empty bands, spin-polarised): 37 min on 16 vCPUs (AMD EPYC)."]}}